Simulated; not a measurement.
{"formula": "ScNi9In2", "space_group": "R-3m", "property": "relaxed structure and formation energy", "method": {"name": "r²SCAN", "program": "dft", "known_error": "On magnetic metals in our tests, it missed measured formation enthalpies by 0.08 eV per atom and volumes by 2% on average. Its competing phases and elements may have used any of our builds. Put on one zero, their energies agreed within 0.13 meV per atom in nine of ten, but about one magnetic run in fifty ended in another state."}, "notes": ["A learned potential took the relaxation's first steps, and DFT finished it. No distortion of lower symmetry was looked for, except any that an order of spins or orbitals brings, so the crystal may be unstable against one.", "The hull is built from a list of measured and predicted phases of these elements, in the same method. Most of those were relaxed by a learned potential and then loosely by DFT, which in a few left the potential's cell as it was.", "In our tests the cohesive energies of 22 transition metals missed by 0.4 eV per atom on average, and a compound carries its elements' errors in proportion.", "The states at the Fermi level are averaged over about 0.1 eV.", "A label such as Ni1 counts that element's sites, in the structure's order.", "The formation energy is relative to hcp Sc (ferromagnetic in r²SCAN, unlike the real metal; the moments lower that metal by about 40 meV per Sc atom), ferromagnetic fcc Ni and tetragonal In."], "caution": "Some of these results are doubtful; see the notes after them.", "values": {"formation_energy_eV_per_atom": -0.17, "energy_above_hull_meV_per_atom": 68, "cohesive_energy_eV_per_atom": 4.39, "band_gap_eV": 0.0, "states_at_fermi_level_per_eV_per_atom": 0.81, "unenhanced_sommerfeld_coefficient_mJ_per_K2_per_mol_of_atoms": 1.91, "density_g_per_cm3": 8.56, "volume_Å3_per_atom": 12.98, "magnetic_order": "ferromagnetic", "kind_of_order_is_decided_in_this_method": false, "net_moment_μB_per_formula_unit": 3.07, "dimensions_of_bonding": 3, "is_polar": false, "nearest_neighbours_Å": {"Ni–Ni": 2.38, "Ni–In": 2.74, "Sc–Ni": 2.77}, "neighbours": {"Sc": "18 Ni (6 at 2.77 and 12 at 3.08 Å) and 2 In at 3.26 Å", "Ni1": "6 Ni at 2.42 Å and 6 In at 2.84 Å [icosahedron]", "Ni2": "9 Ni (3 at 2.38, 3 at 2.39 and 3 at 2.77 Å) and 3 Sc at 2.77 Å", "Ni3": "7 Ni (3 at 2.38, 1 at 2.39 and 3 at 2.42 Å), 3 In (2 at 2.74 and 1 at 2.96 Å) and 2 Sc at 3.08 Å [icosahedron]", "In": "12 Ni (6 at 2.74, 3 at 2.84 and 3 at 2.96 Å), 3 In at 3.06 Å and 1 Sc at 3.26 Å"}, "lowest_mixture_of_other_formulas": [{"formula": "ScNi4In", "space_group": "F-43m", "share_of_atoms": 0.5, "formation_energy_eV_per_atom": -0.4, "structure_is_from": "the Materials Project"}, {"formula": "Ni", "share_of_atoms": 0.333}, {"formula": "NiIn", "space_group": "P6/mmm", "share_of_atoms": 0.167, "formation_energy_eV_per_atom": -0.222, "structure_is_from": "the Materials Project"}], "energy_above_that_mixture_meV_per_atom": 68}, "structure": {"cell": {"a": 4.795, "c": 23.469}, "sites": [["Sc", "3a", 0, 0, 0], ["Ni", "3b", 0, 0, 0.5], ["Ni", "6c", 0, 0, 0.3339], ["Ni", "18h", 0.1654, 0.8346, 0.2507], ["In", "6c", 0, 0, 0.139]], "relaxed_in": "r²SCAN", "before_relaxation": {"source": "a calculated one from the Alexandria database", "space_group": "R-3m", "cell": {"a": 4.843, "c": 23.781}, "sites": [["Sc", "3a", 0, 0, 0], ["Ni", "3b", 0, 0, 0.5], ["Ni", "6c", 0, 0, 0.3338], ["Ni", "18h", 0.1654, 0.8346, 0.2505], ["In", "6c", 0, 0, 0.1385]]}}, "notes_on_the_results": {"notes": ["Another structure of this formula, one built by analogy with a form of YNi₉In₂, in space group P4/mbm, lies 3 meV per atom below the crystal, which counts as a tie, and has nearly the same volume.", "The magnetic order is undecided, since the lowest states are too close to rank with confidence. DFT often gives a metal weak moments that the real one lacks, so this one's may not be real."]}, "run_times": {"relaxation_and_ground_state": ["The learned potential PET-OMat, first guess at the structure, which DFT may not use (12 atoms): 10 s on 4 vCPUs (AMD EPYC).", "r²SCAN single point, 9 runs (12 atoms): from 13 s (242 k-points, light settings) to 69 s (242 k-points, spin-polarised, light settings) on 4 vCPUs (Intel Xeon), summing to 5.7 min.", "r²SCAN single point, 5 runs (spin-polarised): from 22 s (12 atoms, 242 k-points, light settings) to 63 s (24 atoms, 392 k-points) on 16 vCPUs, summing to 2.8 min.", "r²SCAN relaxation, 3 runs (spin-polarised): from 17 s (12 atoms, 256 k-points, 5 steps) to 2.1 min (24 atoms, 392 k-points, 4 steps) on 16 vCPUs, summing to 3.0 min.", "r²SCAN single point, 5 runs (24 atoms, spin-polarised): from 16 s (121 k-points, light settings) to 67 s (392 k-points) on 16 vCPUs, summing to 3.2 min.", "r²SCAN relaxation, 3 runs (24 atoms, spin-polarised, 5 steps): from 3.2 min (128 k-points) to 6.0 min (392 k-points) on 16 vCPUs (Intel Xeon), summing to 13 min.", "r²SCAN single point with band energies (12 atoms, 784 k-points, bands at 154 k-points, spin-polarised): 54 s on 16 vCPUs (Intel Xeon).", "Together these used 6.6 vCPU-hours."]}}